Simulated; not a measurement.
{"formula": "La8As3NTe4", "space_group": "R-3m", "property": "electric field gradients and quadrupole couplings", "method": {"name": "r²SCAN+rVV10", "program": "dft", "known_error": "In our tests on 74 crystals, 83 quadrupole couplings of various elements lay typically 10% from the measured ones, and within 25% four times in five, though small ones can be far off."}, "notes": ["The gradients are for atoms at rest. Vzz is the tensor's principal value of largest size. A coupling is the size of eQVzz/h, for the isotope's tabulated quadrupole moment Q (Stone, IAEA, INDC(NDS)-0833, 2021). A site's number counts its element's sites in the structure's order.", "Spin–orbit coupling is left out, which can move the gradients at and beside Te. In our tests it moved some heavy elements' by next to nothing, and Bi's in Bi₂Se₃ by over half."], "caution": "Some of these results are doubtful; see the notes after them.", "values": {"sites": {"La1": {"Vzz_1e21_V_per_m2": 0.88, "asymmetry": 0.0, "isotope": "139La", "quadrupole_coupling_size_MHz": 4.39, "highest_NQR_line_MHz": 0.94}, "La2": {"Vzz_1e21_V_per_m2": 3.51, "asymmetry": 0.19, "isotope": "139La", "quadrupole_coupling_size_MHz": 17.5, "highest_NQR_line_MHz": 3.74}, "As": {"Vzz_1e21_V_per_m2": -1.17, "asymmetry": 0.51, "Vzz_axis": "at right angles to c", "isotope": "75As", "quadrupole_coupling_size_MHz": 8.81, "highest_NQR_line_MHz": 4.59}, "N": {"Vzz_1e21_V_per_m2": 0.2, "asymmetry": 0.0, "isotope": "14N", "quadrupole_coupling_size_MHz": 0.099, "highest_NQR_line_MHz": 0.074}, "Te1": {"Vzz_1e21_V_per_m2": 1.46, "asymmetry": 0.0}, "Te2": {"Vzz_1e21_V_per_m2": 4.25, "asymmetry": 0.46}}}, "structure": {"cell": {"a": 8.657, "c": 22.177}, "sites": [["La", "6c", 0, 0, 0.2414], ["La", "18h", 0.1552, 0.8448, 0.5697], ["As", "9d", 0.5, 0, 0.5], ["N", "3b", 0, 0, 0.5], ["Te", "3a", 0, 0, 0], ["Te", "9e", 0.5, 0, 0]], "relaxed_in": "r²SCAN+rVV10", "starting_structure": "a calculated one from the Alexandria database"}, "ground_state": {"method": "r²SCAN+rVV10", "program": "dft", "energy_above_hull_meV_per_atom": 76, "magnetic_order": "none"}, "notes_on_the_results": {"notes": ["By Löwdin's projections, As's p orbital along the axis of Vzz holds 1.31 electrons, and the two across it 1.30 each on average. These counts move charge from anions to cations, so they compare only between sites with like neighbours, and to about 0.03 electron. In our tests an imbalance of under 0.2 electron followed the gradient poorly.", "At La1, La2, N, Te1 and Te2, a coarser mesh of k-points may change the gradient by up to a quarter, or by 0.04 × 10²¹ V/m² where it is small."]}, "run_times": {"this_property": ["r²SCAN+rVV10 single point with electric field gradients, 2 runs (16 atoms): 12 s (6×6×6 k-mesh) and 14 s (432 k-points) on 16 vCPUs (AMD EPYC).", "r²SCAN+rVV10 single point (16 atoms, 448 k-points): 23 s on 16 vCPUs (AMD EPYC).", "Together these used 13 vCPU-minutes."]}}